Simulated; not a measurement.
{"formula": "YZr3Zn8", "space_group": "P3m1", "property": "a calculation that gave no result", "of": {"calculation": "magnetocrystalline anisotropy", "settings": {"functional": "r2SCAN", "self-consistent": false}}, "method": {"name": "magnetocrystalline anisotropy, for the crystal as relaxed in r²SCAN", "program": "dft"}, "notes": ["The remaining notes are on the crystal's structure and ground state.", "r²SCAN can give a metal moments that are too large, or that the real one lacks, and can choose the wrong order."], "structure": {"cell": {"a": 5.293, "c": 8.502}, "sites": [["Y", "1a", 0, 0, 0], ["Zr", "1a", 0, 0, 0.3781], ["Zr", "1b", "1/3", "2/3", 0.4965], ["Zr", "1b", "1/3", "2/3", 0.8567], ["Zn", "1c", "2/3", "1/3", 0.4321], ["Zn", "1c", "2/3", "1/3", 0.9314], ["Zn", "3d", 0.4956, 0.5044, 0.1867], ["Zn", "3d", 0.8361, 0.1639, 0.6805]], "relaxed_in": "r²SCAN", "starting_structure": "a calculated one from the Alexandria database"}, "ground_state": {"method": "r²SCAN", "program": "dft", "energy_above_hull_meV_per_atom": 57, "magnetic_order": "ferromagnetic"}, "notes_on_the_results": {"notes": ["The anisotropy is not settled, since the spins' response to spin–orbit coupling could not be solved."]}, "run_times": {"this_calculation": ["r²SCAN single point with force-theorem magnetic anisotropy, stopped by an error (12 atoms, 240 k-points, spin-polarised): 56 s on 16 vCPUs (AMD EPYC)."]}}